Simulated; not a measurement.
{"formula": "PTeCl9", "space_group": "Ima2", "property": "orbital make-up of the electronic states", "method": {"name": "r²SCAN+rVV10, with Löwdin's projections of the states", "program": "our DFT code", "known_error": "In our tests on 61 crystals, our DFT code and VASP agreed within 0.05 eV on a centre and 1 point on a share nine times in ten, but another choice of orbitals often changes a share by 10 to 60% of itself, and typically moves a centre by 0.1 eV, or by 0.3 for an early metal's d and 0.7 for a metal's p."}, "notes": ["Our DFT code projects the states on free atoms' orbitals, made orthogonal by Löwdin's method, and our own script averages over energy, so counts and shares are approximate.", "A shell's centre is the mean energy of the middle 80% of its filled states, over all its element's atoms, and its marks are the means around their 10% and 90% points. Its count includes its share of the bonds, so a formally empty shell has one too.", "Energies are from the valence-band top, and states are counted down to −17 eV. A shell may have gaps between its marks, so its centre is a mean and needn't be a level. Weight in a distant band can pull a mark far out, and the centre too.", "The shares of the highest filled and the lowest empty state are means over any states that are degenerate with them. Those within 0.3 eV can differ, since a flatter band nearby can outweigh that state.", "These states are calculated without spin–orbit coupling, which would split Te 5p.", "The remaining notes are on the crystal's structure and ground state.", "The gap of a halide in r²SCAN+rVV10 is typically 25 to 35% too narrow, by our tests."], "caution": "Some of these results are doubtful; see the notes after them.", "values": {"filled_shells": {"P 3p": {"electrons_per_atom": 1.6, "centre_eV": -7.69, "lower_mark_eV": -7.8, "upper_mark_eV": -6.6}, "Te 5s": {"electrons_per_atom": 1.9, "centre_eV": -10.9, "lower_mark_eV": -16.2, "upper_mark_eV": -1.1}, "Te 5p": {"electrons_per_atom": 2.6, "centre_eV": null, "lower_mark_eV": null, "upper_mark_eV": -3.8}, "Cl 3p": {"electrons_per_atom": 5.3, "centre_eV": -3.2, "lower_mark_eV": -6.5, "upper_mark_eV": -1.3}}, "shares_within_0.3_eV_of_the_valence_band_top_percent": {"Cl 3p": 79, "Te 5s": 19, "Te 5p": 1, "the rest": 1}, "shares_within_0.3_eV_of_the_conduction_band_bottom_percent": {"Cl 3p": 54, "Te 5p": 3, "the rest": 43}, "shares_of_the_highest_filled_state_percent": {"Cl 3p": 79, "Te 5s": 20, "Te 5p": 1, "the rest": 1}, "shares_of_the_lowest_empty_state_percent": {"Cl 3p": 54, "the rest": 45}}, "structure": {"cell": {"a": 16.646, "b": 12.184, "c": 11.989}, "sites": [["P", "8c", 0.0094, 0.2237, 0], ["Te", "4b", 0.25, 0.035, 0.2921], ["Te", "4b", 0.25, 0.5984, 0.2144], ["Cl", "4b", 0.25, 0.0987, 0.7195], ["Cl", "4b", 0.25, 0.1252, 0.1121], ["Cl", "4b", 0.25, 0.199, 0.4011], ["Cl", "4b", 0.25, 0.5828, 0.9836], ["Cl", "4b", 0.25, 0.6105, 0.4129], ["Cl", "4b", 0.25, 0.6732, 0.6932], ["Cl", "8c", 0.0525, 0.6304, 0.6006], ["Cl", "8c", 0.0635, 0.6848, 0.9145], ["Cl", "8c", 0.0721, 0.1293, 0.9004], ["Cl", "8c", 0.0822, 0.1836, 0.5855], ["Cl", "8c", 0.098, 0.5884, 0.2159], ["Cl", "8c", 0.0985, 0.0462, 0.2895]], "relaxed_in": "r²SCAN+rVV10", "starting_structure": "a measured one from the Crystallography Open Database"}, "ground_state": {"method": "r²SCAN+rVV10", "program": "our DFT code", "energy_above_hull_meV_per_atom": 0, "magnetic_order": "none"}, "notes_on_the_results": {"notes": ["Part of Te 5p lies far down, among the s bands, which pull its lower mark down to −14.8 eV, and can pull its centre too, which comes out at −6.05 eV, so neither is given as a value.", "The rest of the states lies in shells that aren't named, such as most elements' outer s, or in no orbital, as between the atoms. At the conduction-band bottom it is so large that the named shells are a poor description."]}, "run_times": {"this_property": ["Our DFT code, r²SCAN+rVV10 single point with density of states (44 atoms, 3×3×3 k-mesh, 7×7×7 k-mesh for the density of states): 6.7 min on 16 vCPUs (AMD EPYC)."]}}